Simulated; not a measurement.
{"formula": "CaTi2O4", "space_group": "Pmmn", "property": "band gap", "method": {"name": "HSE06, without phonons or spin–orbit coupling", "program": "dft", "known_error": "In our tests on seven magnetic oxides of Ti or V, HSE06's gap was 0.9 to 2.2 eV wider than the measured one."}, "notes": ["Whether the gap is direct is judged in the zone of the magnetic cell, which is twice as large as the crystal's primitive cell and folds its bands.", "HSE06 can hold up moments and open a false gap in a compound that is really a metal, as many with one d electron or a mixed valence are.", "The remaining notes are on the crystal's structure and ground state.", "r²SCAN+U can choose the wrong magnetic order, or give one to a crystal that really has none.", "A U can give moments to a compound with one d electron that really has none, as it does the metal SrVO₃, and VO₂, whose ions really pair."], "values": {"band_gap_eV": 2.09, "gap_type": "indirect", "least_direct_gap_eV": 2.21, "sizes_of_the_largest_moments_within_atomic_spheres_μB": {"Ti": 0.65}}, "structure": {"origin_choice": 2, "cell": {"a": 6.039, "b": 11.077, "c": 5.236}, "sites": [["Ca", "2a", 0.25, 0.25, 0.1575], ["Ca", "2b", 0.25, 0.75, 0.4801], ["Ti", "4c", 0, 0, 0], ["Ti", "4e", 0.25, 0.0154, 0.5191], ["O", "4e", 0.25, 0.1033, 0.8403], ["O", "4e", 0.25, 0.5848, 0.181], ["O", "8g", 0.0043, 0.6053, 0.6677]], "relaxed_in": "r²SCAN+U (U = 1.4 eV on Ti)", "starting_structure": "a calculated one from the Alexandria database"}, "ground_state": {"method": "r²SCAN+U", "program": "dft", "energy_above_hull_meV_per_atom": 55, "band_gap_eV": 1.2, "magnetic_order": "antiferromagnetic"}, "notes_on_the_results": {"notes": ["The remaining notes are on the crystal's structure and ground state.", "The crystal lies 55 meV per atom above another structure of this formula, a measured one (COD 1008153) in space group Cmcm."]}, "run_times": {"this_property": ["HSE06 single point with band energies (56 atoms, 12 k-points, bands at 5 k-points, spin-polarised): 2.5 min on 32 vCPUs (AMD EPYC)."]}}